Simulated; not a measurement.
{"formula": "Ag2HgSnSeS3", "space_group": "Cm", "property": "dielectric response", "method": {"name": "r²SCAN perturbation theory for the field, and r²SCAN+rVV10 finite displacements for the vibrations, at 0 K", "program": "dft", "known_error": "In our tests against measurements, in r²SCAN, electronic permittivities were typically 5% off (81 crystals)."}, "notes": ["The remaining notes are on the crystal's structure and ground state.", "The ground state's two gaps alone don't show whether spin–orbit coupling has inverted the bands.", "r²SCAN+rVV10 puts Cu's and Ag's filled d levels too high, so such a compound's gap is typically 0.6 to 1.1 eV too narrow, and can close."], "caution": "Some of these results are doubtful; see the notes after them.", "values": {"static_permittivity": null, "electronic_permittivity": null, "ionic_permittivity": null, "refractive_index": null, "principal_refractive_indices": null, "birefringence": null, "reflectance_below_the_gap": null, "electronic_polarisability_Å3_per_formula_unit": null, "static_permittivity_tensor": null, "electronic_permittivity_tensor": null, "born_charges_e": null, "infrared_active_frequencies_cm-1": null, "permittivity_that_each_adds": null, "other_optical_frequencies_cm-1": null, "highest_polar_longitudinal_frequency_cm-1": null}, "structure": {"cell": {"a": 8.246, "b": 8.095, "c": 7.248, "beta": 124.23}, "sites": [["Ag", "4b", 0, 0.2254, 0], ["Hg", "2a", 0.466, 0, 0.4846], ["Sn", "2a", 0.9735, 0, 0.4836], ["Se", "2a", 0.3462, 0, 0.7523], ["S", "2a", 0.8483, 0, 0.7147], ["S", "4b", 0.3643, 0.2616, 0.2386]], "relaxed_in": "r²SCAN+rVV10", "starting_structure": "a calculated one from the Open Quantum Materials Database"}, "ground_state": {"method": "r²SCAN+rVV10", "program": "dft", "energy_above_hull_meV_per_atom": 31, "magnetic_order": "none"}, "notes_on_the_results": {"notes": ["The numbers that follow are only as calculated, and are too unsure to count as results. In r²SCAN+rVV10 the least direct gap is only 0.19 eV, which is too small for us to rely on the response to a field.", "Electronic permittivity ε∞, with the ions held: 9.69 along b, and from 9.06 to 9.64 in the plane of a and c, with a mean of 9.46. Well below the gap and above the vibrations, the mean gives a refractive index of 3.076, and the birefringence is 0.103.", "Born charges in e, as means over directions: Ag +1.22, Hg +2.75 (principal values +2.12, +3.05 and +3.09), Sn +3.13 (principal values +2.64, +3.34 and +3.41), Se −1.81 (principal values −2.79, −1.62 and −1.02), S1 −2.13 (principal values −3.33, −1.72 and −1.34), S2 −2.19 (principal values −3.25, −1.90 and −1.43).", "Static permittivity, with the ions free and the cell held: 17.8 along b, and from 12.0 to 16.9 in the plane of a and c, with a mean of 15.6. Of the 6.11 that the ions add to the mean permittivity, 0.87 comes from the vibration at 22 cm⁻¹ (kinetic energy 47% Ag and 40% Hg), 0.62 from that at 13 cm⁻¹ (42% Ag and 42% Hg) and 0.59 from that at 209 cm⁻¹ (54% S, 20% Sn and 15% Se). The polar vibrations' mean frequency, weighted by what each adds and taken over inverse squares, is 33 cm⁻¹.", "Optical vibrations at Γ, without the longitudinal shift, run from 13 to 338 cm⁻¹, and number 21. The lowest optical vibration's kinetic energy is 42% Ag and 42% Hg, and the highest one's 79% S and 20% Sn. With the field that a long polar wave brings, the highest frequency in any direction is 351 cm⁻¹.", "The lowest frequency is too near zero to tell whether the crystal would distort, since for such a vibration a real one under 20 cm⁻¹ can't be told from an imaginary one.", "Spin–orbit coupling may invert the bands, and these values, which leave it out, could then be far off."]}, "run_times": {"this_property": ["r²SCAN+rVV10 finite-difference Γ-point phonons with their ground state, 2 runs (8 atoms): 9.8 min (200 k-points) and 21 min (800 k-points) on 16 vCPUs (Intel Xeon).", "r²SCAN DFPT permittivity and Born charges with their ground state (8 atoms, 200 k-points, 9,600-point k-mesh for the field's response in a reduced basis): 2.3 h on 32 vCPUs (Intel Xeon).", "Together these used 81 vCPU-hours."]}}